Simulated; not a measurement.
{"formula": "Zr6IrSe2", "space_group": "P-62m", "property": "electric field gradients and quadrupole couplings", "method": {"name": "r²SCAN", "program": "dft", "known_error": "These runs use's own PAW data, which differ from the ground state's."}, "notes": ["The gradients are for atoms at rest. Vzz is the tensor's principal value of largest size. A coupling is the size of eQVzz/h, for the isotope's tabulated quadrupole moment Q (Stone, IAEA, INDC(NDS)-0833, 2021). A site's number counts its element's sites in the structure's order.", "Spin–orbit coupling is left out, which can move the gradients at and beside Ir. In our tests it moved some heavy elements' by next to nothing, and Bi's in Bi₂Se₃ by over half."], "caution": "Some of these results are doubtful; see the notes after them.", "structure": {"cell": {"a": 7.561, "c": 3.642}, "sites": [["Zr", "3f", 0.4149, 0, 0], ["Zr", "3g", 0.7445, 0, 0.5], ["Ir", "1a", 0, 0, 0], ["Se", "2d", "1/3", "2/3", 0.5]], "relaxed_in": "r²SCAN", "starting_structure": "a calculated one from the Alexandria database"}, "values": {"sites": {"Zr1": {"Vzz_1e21_V_per_m2": -10.5, "asymmetry": 0.51, "isotope": "91Zr", "quadrupole_coupling_size_MHz": 44.7, "highest_NQR_line_MHz": 12.8}, "Zr2": {"Vzz_1e21_V_per_m2": -9.12, "asymmetry": 0.42, "isotope": "91Zr", "quadrupole_coupling_size_MHz": 38.8, "highest_NQR_line_MHz": 11.3}, "Ir": {"Vzz_1e21_V_per_m2": 30.9, "asymmetry": 0.0, "Vzz_axis": "along c", "isotope": "191Ir", "quadrupole_coupling_size_MHz": 609, "highest_NQR_line_MHz": 304}, "Se": {"Vzz_1e21_V_per_m2": -4.73, "asymmetry": 0.0}}}, "ground_state": {"method": "r²SCAN", "program": "dft", "energy_above_hull_meV_per_atom": 49, "magnetic_order": "none"}, "notes_on_the_results": {"notes": ["By Löwdin's projections in the DFT code, Ir's d orbitals hold 7.87 electrons, and dxy + dx²−y² − (dxz + dyz)/2 − dz² is +0.04, with z along the axis of Vzz. These counts move charge from anions to cations, so they compare only between sites with like neighbours, and to about 0.03 electron. A positive imbalance makes Vzz more positive, but uneven p orbitals, which aren't counted, often outweigh it.", "The gradient at Ir is less sure than the known error says.", "At Zr1, Zr2 and Se, a coarser mesh of k-points may change the gradient by up to a quarter, or by 0.04 × 10²¹ V/m² where it is small."]}, "run_times": {"this_property": ["r²SCAN single point with electric field gradients (9 atoms, 2,662 k-points): 3.4 min on 4 vCPUs (Intel Xeon).", "r²SCAN single point with electric field gradients on a coarser k-mesh as a check (9 atoms, 1,458 k-points): 86 s on 4 vCPUs (Intel Xeon).", "r²SCAN single point (9 atoms, 686 k-points): 27 s on 4 vCPUs (AMD EPYC).", "Together these used 21 vCPU-minutes."]}}